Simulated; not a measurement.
{"formula": "CaRuRh2Ga4", "space_group": "R-3m", "property": "Mössbauer parameters", "of": {"nucleus": "99Ru"}, "method": {"name": "r²SCAN", "program": "dft", "known_error": "In our tests its isomer shifts missed 11 measured ones by 0.06 mm/s on average, of a range of 1.9."}, "notes": ["The parameters are for atoms at rest. Velocities are for the γ ray of 89.4 keV. The coupling is eQVzz, for the excited level's tabulated quadrupole moment Q of +231 mb (Stone, IAEA, INDC(NDS)-0833, 2021).", "The isomer shift is against Ru metal, from the density at the nucleus by a straight line that is fitted to the measured shifts of 11 sites. Four of those are complex ions, which we calculated in salts of our own choice. We haven't compared this nucleus's calculated couplings with measured ones."], "structure": {"cell": {"a": 4.172, "c": 26.767}, "sites": [["Ca", "3a", 0, 0, 0], ["Ru", "3b", 0, 0, 0.5], ["Rh", "6c", 0, 0, 0.2361], ["Ga", "6c", 0, 0, 0.1337], ["Ga", "6c", 0, 0, 0.4054]], "relaxed_in": "r²SCAN", "starting_structure": "a calculated one from the Alexandria database"}, "values": {"sites": {"Ru": {"isomer_shift_mm_per_s": -0.67, "quadrupole_coupling_mm_per_s": -0.2, "Vzz_1e21_V_per_m2": -2.64, "asymmetry": 0, "Vzz_axis": "along c (towards a neighbouring Ga)"}}}, "ground_state": {"method": "r²SCAN", "program": "dft", "energy_above_hull_meV_per_atom": 46, "magnetic_order": "none"}, "notes_on_the_results": {"notes": ["By Löwdin's projections, Ru's d orbitals hold 7.61 electrons, and dxy + dx²−y² − (dxz + dyz)/2 − dz² is −0.01, with z along the axis of Vzz. These counts move charge from anions to cations, so they compare only between sites with like neighbours, and to about 0.03 electron. A positive imbalance makes Vzz more positive, but uneven p orbitals, which aren't counted, often outweigh it."]}, "run_times": {"this_property": ["r²SCAN single point with electric field gradients (8 atoms, 3,267 k-points): 16 s on 16 vCPUs (AMD EPYC).", "r²SCAN single point with electric field gradients (8 atoms, 1,350 k-points): 29 s on 4 vCPUs (AMD EPYC).", "r²SCAN single point (8 atoms, 722 k-points): 26 s on 4 vCPUs (AMD EPYC).", "Together these used 7.9 vCPU-minutes."]}}